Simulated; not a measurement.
{"step": "Ti(N(CH3)2)2Cl2* → Ti(N(CH3)2)Cl2* + N(CH3)2*", "face": "C54-TiSi₂(111)", "about": "Part of a network of reactions for the thermal atomic layer deposition of TiSi2 on itself. The slab was cut from the crystal at rev-vdW-DF2's lattice (a = 4.805, b = 8.267, c = 8.541 Å), and is 6.9 Å thick, with its lowest 42% of atoms held and Si outermost. In rev-vdW-DF2 it had the lowest surface energy of 26 endings of 9 low-index faces that aren't polar, each in its smallest cell, at chemical potentials midway between those of the film's equilibria with its two neighbouring solids. In rev-vdW-DF2's tests of this slab with Cl, CO and an adatom, a finer k-mesh than the energies' moved an energy of adsorption by up to 0.01 eV (1.1%), a wider cell (where the site was the same) by 0.006 eV (0.5%), and more held layers by 0.04 eV (3.5%), where the percentages are of those energies' mean size. The film is taken to be this form of the crystal, though it may grow in another, or be amorphous.", "method": "Plane-wave PAW DFT in our DFT code. rev-vdW-DF2 made the structures and vibrations, from starts that learned potentials proposed, and r²SCAN+rVV10, optB88-vdW and RPBE are single points on those structures. optB88-vdW is close kin to rev-vdW-DF2, so their agreement shows little, and RPBE has no dispersion, so it binds large fragments too weakly. A star marks what is adsorbed. Each fragment is alone in its cell on a clean face, where a film that grows is crowded and rough. Energies are electronic, with no zero-point energy unless they say so. The slab is Ti24Si48, with its lowest 30 atoms held, in a cell of 1.36 nm² by 25 Å, with a dipole correction. Its k-mesh is 2×2 shifted for structures and 3×3 for energies, which are extrapolated from a Gaussian smearing of 0.2 eV. Each energy had a search for lower electronic states. rev-vdW-DF2's also tested for a magnet, and the other methods have spin only where it found one. Wavenumbers are with the slab held still, so by the reduced mass the stretch of a bond to one of its atoms is too low, by up to about half where that atom is much the lighter. Reactants and products are each at their lowest found, and apart, from runs that aren't among those timed here. For a metal complex that any cycle doses, a whole silane, H2, O2, O3 and N2O, that is only among the forms in which it lands from the gas. Free molecules and solids were relaxed in rev-vdW-DF2 too, in cells and meshes of their own, and each method has one cutoff for them and the slab. Atoms count as bonded within 1.22 times the sum of their covalent radii plus 0.1 Å, and hollows of different stacking aren't told apart.", "search": "The learned potential PET-MAD began 18 scans and 40 guesses with the bonds half made, and refined the lowest, which it also tried at 24 other places. Another learned potential climbed from 32 copies of the lowest tops. DFT tried 3 of the lowest paths, and a lower one may exist. Moves between sites and conformers are taken to be faster than the step. One calculator jumped between all these structures, which is the likely cause of any warning on its trajectory's energy.", "known_errors": ["Against 15 barriers of small molecules on Ru, Rh, Ir and NiAl, derived from measurements (three are those of functionals that match molecular beams, one of them RPBE), the mean absolute error was 0.41 eV (46% of the mean size) in rev-vdW-DF2, 0.50 (55%) in r²SCAN+rVV10, 0.35 (39%) in optB88-vdW and 0.16 (18%) in RPBE. On average rev-vdW-DF2 put the 7 from the gas 0.56 eV (77%) too low, the 5 splittings on the surface 0.29 eV (31%) too low and the 3 recombinations 0.28 eV (22%) too high. In rev-vdW-DF2, 29 differences between them of over 0.2 eV (0.87 on average) were 58% off, and 86% had the right sign. So rev-vdW-DF2 missed our pass mark (0.2 eV and 25%, with differences under 50% off and 85% right in sign). RPBE met it. Trends between faces are barely tested. No measured case had a halogen, a precursor or a large ligand, or was on Mo or a silicide.", "In all 26 whole reactions that were checked against tabulated enthalpies (of metal halides, carbonyls and RuO₄), all four methods put the way from the gaseous precursor to the film too far uphill, by a mean 1.6 to 1.9 eV a molecule (47% to 57% of the mean size). Their spread doesn't show this error, and how it's shared among the steps is unknown.", "A random 162 steps were searched again on PET-MAD alone, about three times as hard and from another seed. In rev-vdW-DF2 its top was over 0.1 eV lower (about 14% of a typical barrier) in 24, and that much higher in 11. Only 10 of the lower ones were converged saddles that lead to the products, and those were at most 0.5 eV lower.", "As a test of the program alone, VASP made r²SCAN+rVV10 single points on the same structures for 1099 steps of smaller fragments without spin. Its barriers differed from our DFT code's by a mean 0.004 eV (0.6% of their mean size), and by at most 0.03."], "outcome": "The top is a saddle that was converged on DFT's forces, with a negative curvature along its mode. DFT relaxations from its two sides gave the structures before and after it. Those could stop at 0.05 eV/Å, so either may be a shelf and no true minimum.", "top_above_the_reactants_eV": {"rev-vdW-DF2": 0.32, "r²SCAN+rVV10": 0.32, "optB88-vdW": 0.33, "RPBE": 0.22, "range": "0.11 eV, 37% of their mean size (0.01 eV without RPBE)"}, "top_above_the_free_molecule_eV": {"rev-vdW-DF2": -1.42, "r²SCAN+rVV10": -1.52, "optB88-vdW": -1.49, "RPBE": 0.39, "range": "1.91 eV, 159% of their mean size (0.10 eV without RPBE)", "signs": "differ, but only by RPBE's"}, "reaction_energy_eV": {"rev-vdW-DF2": -0.03, "r²SCAN+rVV10": -0.02, "optB88-vdW": 0.04, "RPBE": -0.15, "range": "0.19 eV, of values near zero (0.07 eV without RPBE)", "signs": "differ, but only by RPBE's"}, "rates": {"about": "By transition-state theory, at kT/h over the highest in free energy of the top and the two sides, with no tunnelling, diffusion or count of equivalent paths. Where two fragments meet, a constant is per site, and is to be multiplied by both coverages. The adsorbate's atoms vibrate harmonically on a rigid slab, with imaginary modes and those under 50 cm⁻¹ raised to that, which understates the entropy of what is loosely bound.", "°C": [200, 300, 400], "forward": {"rev-vdW-DF2_zero_point_change_to_the_top_eV": -0.04, "rev-vdW-DF2_prefactor_over_the_top_at_300_°C_per_s": "1.5e+13", "log10_rate_constant_per_s": {"rev-vdW-DF2": [10.2, 10.8, 11.2], "r²SCAN+rVV10": [10.1, 10.7, 11.1], "optB88-vdW": [10.0, 10.6, 11.1], "RPBE": [11.2, 11.6, 11.9], "range": [1.2, 1.0, 0.8], "range_without_RPBE": [0.2, 0.2, 0.1]}}, "backward": {"rev-vdW-DF2_zero_point_change_to_the_top_eV": 0.0, "rev-vdW-DF2_prefactor_over_the_top_at_300_°C_per_s": "1.6e+12", "log10_rate_constant_per_s": {"rev-vdW-DF2": [8.5, 9.1, 9.6], "r²SCAN+rVV10": [8.5, 9.2, 9.6], "optB88-vdW": [9.0, 9.6, 10.0], "RPBE": [8.3, 8.9, 9.4], "range": [0.7, 0.7, 0.6], "range_without_RPBE": [0.5, 0.5, 0.4]}}, "from_the_gas": {"about": "Of an ideal gas that is trapped at every collision, and then either leaves or takes this step, on 15 sites a nm².", "collisions_per_site_and_s_at_10_Pa": [5600.0, 5100.0, 4700.0], "log10_chance_per_collision": {"rev-vdW-DF2": [0.0, 0.0, 0.0], "r²SCAN+rVV10": [0.0, 0.0, 0.0], "optB88-vdW": [0.0, 0.0, 0.0], "RPBE": [-13.0, -12.0, -11.3], "range": [13.0, 12.0, 11.3], "range_without_RPBE": [0.0, 0.0, 0.0]}}}, "in_rev-vdW-DF2": {"apart": {"Ti(N(CH3)2)2Cl2*": "Ti to 2 Si and 1 Ti; N to 1 Si (×2)", "Ti(N(CH3)2)Cl2*": "Ti to 2 Si and 1 Ti; N to 1 Si", "N(CH3)2*": "N to 1 Si and 1 Ti"}, "along_the_path": {"before": {"eV_against_the_top_on_the_structures_mesh": -0.32, "parting_Ti1–N15_Å": 2.29, "bonded": "Ti to 2 Si and 1 Ti; N to 1 Si (×2)"}, "top": {"eV_against_the_top_on_the_structures_mesh": 0.0, "parting_Ti1–N15_Å": 3.17, "bonded": "Ti to 2 Si and 1 Ti; N to 1 Si (×2)"}, "after": {"eV_against_the_top_on_the_structures_mesh": -0.27, "parting_Ti1–N15_Å": 3.96, "bonded": "Ti to 2 Si and 1 Ti; N to 1 Si; N to 1 Si and 1 Ti"}}, "at_the_top": {"bonds_to_the_slab_Å": {"Ti1–Si(s)": [2.71, 2.97], "Ti1–Ti(s)": [2.73], "N6–Si(s)": [1.89], "N15–Si(s)": [1.77]}, "own_bonds_Å": {"Ti1–N6": 2.13, "C2–N6": 1.48, "N6–C7": 1.48, "C11–N15": 1.46, "N15–C16": 1.46, "Ti1–Cl20": 2.25, "Ti1–Cl21": 2.24}, "bader_charge_e": -0.99, "bader_charges_e": {"Ti1": 1.52, "C2": 0.29, "N6": -1.36, "C7": 0.29, "C11": 0.33, "N15": -1.42, "C16": 0.33, "Cl20": -0.59, "Cl21": -0.59}, "work_function_eV": {"clean": 4.68, "with_it": 4.27}, "d_band_centre_of_the_bonded_atoms_when_clean_eV": 1.13, "largest_move_of_a_slab_atom_Å": 0.26, "wavenumbers_cm-1": "109i 38 57 71 77 85 96 115 158 169 175 183 200 209 240 244 263 265 283 287 296 310 365 431 434 485 511 877 922 1009 1035 1067 1071 1091 1112 1128 1133 1205 1233 1387 1389 1410 1411 1412 1419 1425 1427 1430 1438 1446 1451 2896 2897 2910 2915 2954 2959 2984 2986 3014 3018 3025 3038", "structure_Å": "Ti1 0.00 0.00 1.74; C2 -0.40 -2.97 2.47; H3 -0.11 -2.87 3.52; H4 0.50 -3.11 1.86; H5 -1.04 -3.87 2.35; N6 -1.15 -1.77 2.03; C7 -2.40 -1.66 2.83; H8 -2.97 -2.60 2.76; H9 -3.02 -0.84 2.46; H10 -2.15 -1.47 3.89; C11 1.00 3.71 2.37; H12 1.60 4.64 2.41; H13 0.73 3.42 3.40; H14 0.07 3.92 1.82; N15 1.76 2.64 1.72; C16 3.01 2.34 2.41; H17 2.80 2.00 3.44; H18 3.56 1.54 1.90; H19 3.65 3.24 2.46; Cl20 1.82 -0.67 2.87; Cl21 -1.39 1.46 2.72; Ti(s) 0.07 0.07 -0.99; Si(s) -1.44 -1.67 0.17; Si(s) 1.39 2.05 0.10"}}, "notes": ["In RPBE the reactant lies above the free molecule at this structure, so that method's rates here mean little."], "run_times": ["a search for a fragment's poses with the learned potential PET-MAD (93 atoms): 564 s on 16 vCPUs (AMD EPYC).", "a search for a step's saddles with the learned potential PET-MAD (93 atoms): 665 s on 16 vCPUs (AMD EPYC).", "rev-vdW-DF2 search for a saddle and its ends in our DFT code, with the learned potential PET-MAD choosing the steps (93 atoms): 628 s on 16 vCPUs (AMD EPYC).", "rev-vdW-DF2 relaxation of a slab in our DFT code (72 atoms): 25 s on 16 vCPUs (AMD EPYC).", "rev-vdW-DF2 single point on a slab in our DFT code, with a search for lower electronic states, 3 runs (72 to 93 atoms): 14 to 272 s each on 16 vCPUs (AMD EPYC).", "r²SCAN+rVV10 single point on a slab in our DFT code, with a search for lower electronic states, 2 runs (72 to 93 atoms): 85 to 132 s each on 16 vCPUs (AMD EPYC).", "optB88-vdW single point on a slab in our DFT code, with a search for lower electronic states, 2 runs (72 to 93 atoms): 27 to 37 s each on 16 vCPUs (AMD EPYC).", "RPBE single point on a slab in our DFT code, with a search for lower electronic states, 2 runs (72 to 93 atoms): 19 to 35 s each on 16 vCPUs (AMD EPYC).", "searches for saddles and their ends with a learned potential, and not DFT (93 atoms): 31 s on one shared H100.", "rev-vdW-DF2 force constants of an adsorbate by finite differences in our DFT code, 4 runs (93 atoms): 339 to 474 s each on 16 vCPUs (AMD EPYC)."]}